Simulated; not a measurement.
{"formula": "Ba3Zn3(TeO6)(PO4)2", "space_group": "P321", "property": "large polarons", "method": {"name": "r²SCAN, by Fröhlich's model and Feynman's solution of it, from the band masses, the Born charges and the vibrations at Γ", "program": "dft", "known_error": "In our tests on six simple semiconductors and halides, the electrons' coupling lay within 20% of the value that follows from measurements in five (listed by Devreese, arXiv:cond-mat/0004497) and was half of it in CuCl (whose measured phonon we took from memory), and holes, edges of d or f bands and compounds of Pb, Bi or Po weren't tested."}, "notes": ["Spin–orbit coupling is left out. Where an edge is made of the levels of Te, other than s levels, it can change that carrier's mass severalfold, and the other values change with the mass.", "Masses are in electron masses, at the polar phonons' energy from each band edge, and α is the Fröhlich coupling. The model leaves out short-range forces, which can trap a carrier whatever its α.", "Here k is in the reciprocal vectors of the cell that is given.", "The remaining notes are on the crystal's structure and ground state.", "The gap in r²SCAN is typically 20 to 30% too narrow, by our tests."], "values": {"electron_frohlich_coupling": 3.24, "electron_polaron_binding_meV": 145, "electron_polaron_mass_m_e": 1.1, "hole_frohlich_coupling": 9.45, "hole_polaron_binding_meV": null, "hole_polaron_mass_m_e": null, "mean_longitudinal_polar_phonon_meV": 43}, "structure": {"cell": {"a": 8.486, "c": 5.294}, "sites": [["Ba", "3e", 0.438, 0, 0], ["Zn", "3f", 0.7657, 0, 0.5], ["P", "2d", "1/3", "2/3", 0.535], ["Te", "1a", 0, 0, 0], ["O", "2d", "1/3", "2/3", 0.2463], ["O", "6g", 0.0982, 0.2164, 0.207], ["O", "6g", 0.1879, 0.7069, 0.645]], "relaxed_in": "r²SCAN", "starting_structure": "a measured one from the Crystallography Open Database"}, "ground_state": {"method": "r²SCAN", "program": "dft", "energy_above_hull_meV_per_atom": 0, "magnetic_order": "none"}, "notes_on_the_results": {"notes": ["ε∞ is 3.14 and ε₀ is 11.9, and 1/ε∞ − 1/ε₀, as a mean over directions, is 0.234. The longitudinal polar modes that screen most lie between 17 and 132 meV. One mean stands for them only roughly.", "Electrons, at Γ: the conductivity mass is 0.53, and α uses ⟨√m⟩² = 0.52. Summed over the polar modes, α is 3.24, and with a mean phonon of 43 meV the length √(ħ/2mω) is 13.1 Å. The polaron is bound by 145 meV, and its mass is 1.1.", "Holes, at H: the conductivity mass is 4.0, and α uses ⟨√m⟩² = 4.6. Summed over the polar modes, α is 9.45, and with a mean phonon of 44 meV the length √(ħ/2mω) is 4.3 Å. The polaron is bound by 539 meV, and its mass is 480. With the band's anisotropy, the coupling adds to the polaron's mass, to first order, as α = 12.43 would in a round band. By direction and band, the masses run from about 1.7 to 9.9 or more, so one mass stands for them only roughly. The polaron's binding and mass count as no value, since so strongly coupled a carrier may well trap itself and hop, which a large polaron's model doesn't describe. Another valley at a point near k = (0, 0, 0.06), 0.09 eV further from the gap, is left out.", "Each band within 0.12 eV of an edge is calculated out to 0.4 Å⁻¹ from it, and interpolated smoothly between the calculated directions. The conductivity mass is from the carriers' mean squared speed in those bands, by Boltzmann's weights. Their kT is set to two fifths of the phonons' energy, so that a parabolic band's current would be carried at that energy.", "For the coupling and the range of masses, a band is taken as a parabola in each direction, which understates α and the polaron's mass where it flattens further out. Where it doesn't reach the phonons' energy, the parabola is fitted where it comes nearest to that, and is rough. In the coupling, a split-off band counts by its Boltzmann factor at 300 K, or is left out if it's over 0.04 eV away and flat in some direction. A polaron's mass is the conductivity mass times the factor that Feynman's whole solution gives for the ellipsoid that best fits its band."]}, "run_times": {"this_property": ["r²SCAN DFPT Γ-point phonons, permittivity and Born charges with their ground state (23 atoms, 36 k-points, 36-point k-mesh for the density and further k-points of its own for the field's response): 63 s on 16 vCPUs (AMD EPYC).", "r²SCAN single point with band energies, 2 runs (23 atoms, 36 k-points): 16 s (bands at 56 k-points) and 26 s (bands at 71 k-points) on 16 vCPUs (AMD EPYC).", "r²SCAN single point with band energies, 4 runs (23 atoms, 36 k-points): from 19 s (bands at 1 k-point) to 27 s (bands at 9 k-points) on 4 vCPUs (AMD EPYC), summing to 92 s.", "Together these used 34 vCPU-minutes."]}}